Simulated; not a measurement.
{"material": "amorphous SiO₂/largely crystalline HfO₂ with an oxide layer of 75% La and 25% Ba", "family": "dipole layers between amorphous silica and largely crystalline hafnia", "design": {"dopant": "La", "codopant": "Ba", "share": 25}, "added_cations_1e14_per_cm2": {"Ba": 1.81, "La": 5.44}, "method": "Learned potentials made this structure. NEP89 quenched the two films, and PET-MAD relaxed them, and then, with every mass set to 25 u, melted the middle of the stack at 5000 K, held it at 3200 K for 4.5 ps, cooled it to 1400 K in 9 ps and then to 100 K, and relaxed it. r²SCAN at 500 eV (PAW, Γ point, dipole correction) then relaxed it for up to 12 steps, towards 0.12 eV/Å. Atoms tagged 0 stayed where the potentials put them, and those tagged 2 moved as one body. The undoped stacks' and crystalline oxides' values were calculated beforehand in the DFT code, with the same PAW files. A threshold shift is the vacuum step of a blank, which is the same stack with a layer of HfO₂, less this stack's.", "check_against_measurements": "This method missed its check: for six elements, differences between mean shifts were 0.32 V off, where 0.25 was allowed and predicting no change gives 0.44. That supports a large change's direction, and not its size. The other quantities are unchecked. No measured shift was compared for Ba.", "limits": "There is no silicon channel, gate metal or fixed charge, and the layer was put at the interface by hand. The potentials have no explicit long-range electrostatics. PET-MAD's energies favour large dipoles more than r²SCAN's do, so it probably exaggerates differences between layers. The slab's free faces can set its gap. The melt's height is fixed by an assumed volume for each oxide, which the added thickness mostly repeats.", "note": "This is one small glass. Its step scatters from glass to glass by 0.6 to 1.2 V, depending on the layer, so only the mean of many is a prediction. A state's shares are as the DFT code divides it among the atoms, and another division would give other shares.", "zero_of_the_shifts": "The blank only adds HfO₂ to HfO₂, which should shift nothing, yet its vacuum step lies 0.26 ± 0.05 V from that of the stack with no layer, for an unknown cause. So the zero of these shifts is unsure by about that much, and those from the blank were mostly more negative than the measured ones.", "threshold_shift_of_all_cells_V": {"mean": -0.888, "standard_error": 0.074, "cells": 128, "mean_from_the_stack_with_no_layer": -0.624}, "r2SCAN": {"vacuum_step_hafnia_less_silica_eV": -0.725, "slab_gap_eV": 4.333, "highest_filled_state_shares": {"O": 0.94, "Si": 0.0, "Hf": 0.03, "Ba": 0.0, "La": 0.03}, "lowest_empty_state_shares": {"O": 0.44, "Si": 0.0, "Hf": 0.34, "Ba": 0.02, "La": 0.19}, "threshold_shift_V": -0.892, "largest_force_left_eV_per_angstrom": 0.093, "dopants": {"Ba": {"effective_coordination_number": 7.94, "oxygen_bond_angstrom": 2.811, "share_of_its_oxygens_on_Si": 0.33, "share_of_its_oxygens_on_Hf": 0.67}, "La": {"effective_coordination_number": 4.87, "oxygen_bond_angstrom": 2.388, "share_of_its_oxygens_on_Si": 0.43, "share_of_its_oxygens_on_Hf": 0.65}}, "Si_O_Si_bridges": 42, "oxygens_on_one_Si": 12, "O_O_bonds": 0}, "structure_from_the_learned_potentials": {"cell_angstrom": [10.5, 10.5, 30.0], "elements": "O O O O Si O Si O O O O O Si O O Si Si Si O Si Si O O O Si O Si O O Si O O O Si O O O O O Si Si O O Si O O O O O Si Si O O O O O O Si Si O Si O O O Si Si O O Si O O Si O O Hf Hf O O O O O O O O O Hf Hf O Hf O Hf Hf Hf Hf O O Hf O Hf O O O O O O O O Hf Hf O Hf Hf Hf O O O Hf O O O O O O Hf O Hf O O O O O O Hf Hf O O O Hf O O O O Hf Hf O Ba O O La O La O O O O O La Ba O La O La La", "tags": "1011000011011110101110010000111011011111000100010111010000001110010100101121121211222112121112222122121112122222112222212112111112122121111222121111111111111111111", "positions_angstrom": [[5.321, 6.429, 10.27], [8.443, 6.073, 8.017], [4.309, 8.172, 13.103], [6.988, 1.629, 11.005], [9.724, 2.888, 8.498], [2.887, 0.908, 8.203], [4.263, 3.494, 7.171], [10.034, 6.24, 6.007], [0.801, 9.2, 10.302], [1.087, 7.942, 12.5], [4.219, 4.968, 6.504], [3.074, 5.075, 10.622], [3.441, 1.85, 9.462], [6.325, 7.725, 14.876], [1.125, 4.242, 12.212], [7.697, 0.242, 6.028], [5.028, 4.324, 13.263], [8.454, 5.959, 6.384], [8.861, 2.47, 12.645], [2.526, 3.839, 11.539], [4.868, 7.358, 14.396], [3.634, 6.554, 8.366], [2.22, 6.694, 6.201], [3.678, 10.498, 14.337], [1.938, 1.7, 7.116], [7.77, 4.581, 5.794], [6.352, 8.117, 6.288], [4.83, 7.526, 6.143], [9.72, 6.46, 10.544], [5.912, 0.442, 10.834], [7.655, 4.952, 10.182], [3.028, 2.708, 6.415], [8.911, 8.85, 9.271], [8.994, 5.582, 9.434], [8.655, 2.882, 7.311], [9.306, 1.998, 9.865], [8.876, 9.173, 14.448], [4.645, 5.722, 14.051], [2.511, 2.431, 10.679], [8.592, 1.576, 11.295], [7.491, 9.409, 8.671], [9.236, 10.458, 5.584], [0.541, 7.594, 8.102], [4.042, 9.796, 12.954], [6.641, 9.567, 5.556], [3.904, 3.24, 8.763], [10.012, 4.357, 9.133], [5.398, 10.386, 12.249], [6.643, 8.289, 7.87], [3.729, 6.401, 9.962], [6.535, 5.774, 11.094], [2.816, 9.905, 11.873], [7.672, 0.173, 7.662], [7.4, 0.026, 17.698], [0.144, 10.117, 7.869], [0.609, 8.67, 5.701], [5.844, 3.1, 7.0], [0.024, 8.908, 8.95], [0.727, 7.261, 6.501], [7.322, 1.73, 5.476], [6.114, 2.286, 15.436], [3.608, 3.68, 12.802], [7.365, 6.76, 12.011], [1.306, 0.767, 5.944], [0.179, 10.134, 6.239], [1.946, 8.636, 11.36], [0.671, 2.4, 7.917], [9.592, 6.519, 13.771], [3.73, 6.478, 6.768], [7.495, 7.1, 5.742], [4.667, 0.999, 10.009], [7.357, 3.101, 6.382], [6.454, 5.006, 18.456], [4.763, 1.958, 20.816], [7.482, 7.143, 24.096], [9.808, 3.702, 20.13], [10.452, 5.44, 20.994], [8.63, 1.894, 24.524], [6.655, 9.762, 10.001], [8.956, 3.645, 22.711], [7.133, 2.816, 16.554], [10.206, 8.944, 20.857], [3.38, 5.39, 24.521], [0.982, 3.641, 22.518], [0.943, 8.893, 24.477], [0.592, 0.242, 20.21], [8.589, 0.606, 14.173], [8.632, 8.892, 24.524], [6.317, 3.662, 20.028], [6.231, 3.646, 22.511], [0.877, 4.35, 17.303], [3.073, 3.414, 20.362], [0.774, 7.169, 20.399], [7.483, 3.644, 24.097], [3.386, 8.897, 24.52], [6.19, 8.895, 24.465], [4.822, 8.896, 22.991], [8.023, 7.256, 17.002], [10.074, 8.894, 23.002], [3.385, 1.894, 24.52], [8.068, 4.782, 20.3], [3.702, 3.644, 22.703], [10.022, 0.569, 18.637], [1.389, 3.973, 19.401], [2.671, 6.892, 19.867], [3.706, 7.144, 22.711], [4.757, 5.181, 20.856], [4.822, 1.896, 22.99], [7.485, 0.142, 24.097], [0.941, 1.895, 24.479], [10.073, 1.895, 23.003], [2.235, 3.642, 24.101], [3.764, 0.108, 19.886], [9.613, 3.526, 18.156], [8.955, 7.147, 22.706], [6.185, 5.394, 24.468], [2.235, 7.144, 24.102], [6.232, 7.142, 22.509], [0.984, 7.146, 22.517], [2.079, 9.487, 19.635], [3.705, 0.146, 22.704], [10.113, 6.778, 18.828], [4.632, 2.281, 16.093], [2.24, 0.143, 24.102], [2.289, 1.528, 20.161], [8.055, 6.308, 18.791], [5.916, 3.485, 14.304], [2.524, 5.526, 17.115], [4.077, 10.335, 17.986], [0.938, 5.398, 24.469], [6.715, 0.949, 14.715], [8.628, 5.396, 24.52], [4.819, 5.393, 22.993], [4.822, 7.082, 20.051], [6.189, 1.896, 24.464], [4.736, 9.018, 20.759], [10.36, 5.525, 16.078], [8.552, 1.65, 17.56], [6.884, 7.6, 19.634], [8.958, 0.144, 22.711], [0.984, 0.143, 22.522], [6.233, 0.143, 22.511], [9.518, 7.366, 15.617], [10.069, 5.397, 22.996], [4.312, 3.528, 18.875], [7.604, 10.109, 20.301], [1.678, 2.912, 16.315], [0.739, 8.169, 16.01], [4.712, 4.757, 16.963], [5.95, 4.545, 11.98], [9.368, 4.749, 12.396], [8.939, 0.138, 12.001], [3.814, 7.601, 15.603], [4.717, 7.2, 18.114], [7.553, 2.255, 19.474], [9.444, 1.316, 15.737], [2.776, 1.015, 16.137], [1.826, 6.156, 14.175], [2.956, 7.67, 10.558], [2.433, 7.844, 17.515], [10.059, 1.895, 20.941], [6.149, 8.86, 16.873], [9.164, 8.256, 12.129]]}, "structure_after_r2SCAN": {"cell_angstrom": [10.5, 10.5, 30.0], "elements": "O O O O Si O Si O O O O O Si O O Si Si Si O Si Si O O O Si O Si O O Si O O O Si O O O O O Si Si O O Si O O O O O Si Si O O O O O O Si Si O Si O O O Si Si O O Si O O Si O O Hf Hf O O O O O O O O O Hf Hf O Hf O Hf Hf Hf Hf O O Hf O Hf O O O O O O O O Hf Hf O Hf Hf Hf O O O Hf O O O O O O Hf O Hf O O O O O O Hf Hf O O O Hf O O O O Hf Hf O Ba O O La O La O O O O O La Ba O La O La La", "tags": "1011000011011110101110010000111011011111000100010111010000001110010100101121121211222112121112222122121112122222112222212112111112122121111222121111111111111111111", "positions_angstrom": [[5.356, 6.462, 10.26], [8.443, 6.073, 8.017], [4.344, 8.179, 13.016], [7.022, 1.645, 10.985], [9.724, 2.888, 8.498], [2.887, 0.908, 8.203], [4.263, 3.494, 7.171], [10.034, 6.24, 6.007], [0.819, 9.23, 10.277], [1.101, 8.003, 12.48], [4.219, 4.968, 6.504], [3.133, 5.087, 10.644], [3.459, 1.848, 9.461], [6.56, 7.912, 14.585], [1.186, 4.252, 12.225], [7.697, 0.242, 6.028], [5.126, 4.309, 13.194], [8.454, 5.959, 6.384], [8.938, 2.46, 12.605], [2.589, 3.85, 11.561], [5.104, 7.408, 14.24], [3.634, 6.554, 8.366], [2.22, 6.694, 6.201], [3.717, 10.466, 14.315], [1.938, 1.7, 7.116], [7.77, 4.581, 5.794], [6.352, 8.117, 6.288], [4.83, 7.526, 6.143], [9.713, 6.464, 10.539], [5.938, 0.467, 10.817], [7.662, 4.914, 10.122], [3.028, 2.708, 6.415], [8.912, 8.842, 9.26], [8.999, 5.577, 9.428], [8.655, 2.882, 7.311], [9.33, 1.98, 9.837], [9.097, 9.244, 14.439], [4.88, 5.762, 13.933], [2.577, 2.436, 10.712], [8.623, 1.571, 11.264], [7.491, 9.409, 8.671], [9.236, 10.458, 5.584], [0.541, 7.594, 8.102], [4.065, 9.808, 12.908], [6.641, 9.567, 5.556], [3.904, 3.24, 8.763], [10.012, 4.357, 9.133], [5.413, 10.441, 12.236], [6.643, 8.289, 7.87], [3.758, 6.418, 9.963], [6.548, 5.708, 11.045], [2.844, 9.938, 11.828], [7.672, 0.173, 7.662], [7.694, 0.086, 17.569], [0.144, 10.117, 7.869], [0.609, 8.67, 5.701], [5.844, 3.1, 7.0], [0.024, 8.908, 8.95], [0.727, 7.261, 6.501], [7.322, 1.73, 5.476], [6.308, 2.32, 15.362], [3.65, 3.708, 12.851], [7.388, 6.615, 12.04], [1.306, 0.767, 5.944], [0.179, 10.134, 6.239], [1.96, 8.669, 11.332], [0.671, 2.4, 7.917], [9.689, 6.566, 13.739], [3.73, 6.478, 6.768], [7.495, 7.1, 5.742], [4.711, 1.008, 9.958], [7.357, 3.101, 6.382], [6.731, 5.04, 18.302], [5.06, 2.018, 20.663], [7.791, 7.192, 23.953], [10.06, 3.749, 20.012], [10.71, 5.496, 20.85], [8.939, 1.942, 24.381], [6.669, 9.762, 10.009], [9.265, 3.693, 22.568], [7.363, 2.876, 16.432], [10.498, 8.996, 20.7], [3.689, 5.438, 24.379], [1.291, 3.689, 22.375], [1.252, 8.941, 24.334], [0.885, 0.305, 20.056], [8.774, 0.662, 14.106], [8.94, 8.94, 24.381], [6.579, 3.705, 19.884], [6.54, 3.694, 22.368], [1.109, 4.464, 17.214], [3.331, 3.473, 20.234], [1.038, 7.214, 20.253], [7.792, 3.692, 23.955], [3.695, 8.945, 24.378], [6.499, 8.943, 24.322], [5.131, 8.944, 22.848], [8.221, 7.33, 16.887], [10.383, 8.942, 22.859], [3.694, 1.942, 24.377], [8.314, 4.828, 20.182], [4.011, 3.692, 22.56], [10.334, 0.657, 18.474], [1.638, 4.018, 19.295], [2.949, 6.956, 19.752], [4.015, 7.192, 22.568], [5.053, 5.227, 20.721], [5.13, 1.944, 22.848], [7.794, 0.19, 23.954], [1.25, 1.943, 24.336], [10.382, 1.943, 22.86], [2.544, 3.69, 23.958], [4.062, 0.168, 19.756], [9.85, 3.605, 18.038], [9.264, 7.195, 22.563], [6.494, 5.443, 24.325], [2.544, 7.192, 23.959], [6.541, 7.19, 22.366], [1.293, 7.195, 22.374], [2.374, 9.558, 19.469], [4.014, 0.195, 22.561], [10.388, 6.797, 18.672], [4.838, 2.314, 16.03], [2.549, 0.191, 23.96], [2.578, 1.584, 20.02], [8.299, 6.338, 18.664], [6.074, 3.495, 14.204], [2.748, 5.638, 16.996], [4.386, 10.372, 17.863], [1.247, 5.446, 24.326], [6.89, 0.952, 14.679], [8.937, 5.445, 24.378], [5.128, 5.441, 22.85], [5.096, 7.138, 19.942], [6.498, 1.945, 24.322], [5.024, 9.08, 20.625], [10.579, 5.596, 15.968], [8.81, 1.734, 17.436], [7.171, 7.622, 19.546], [9.267, 0.192, 22.568], [1.293, 0.191, 22.379], [6.542, 0.191, 22.368], [9.756, 7.451, 15.557], [10.378, 5.445, 22.854], [4.536, 3.613, 18.738], [7.899, 10.145, 20.157], [1.894, 3.042, 16.201], [1.025, 8.203, 15.89], [4.934, 4.886, 16.842], [5.908, 4.432, 11.813], [9.439, 4.76, 12.432], [8.976, 0.129, 11.939], [4.173, 7.599, 15.548], [5.013, 7.249, 18.012], [7.843, 2.304, 19.352], [9.682, 1.435, 15.599], [2.945, 1.111, 16.106], [2.027, 6.254, 14.104], [2.964, 7.682, 10.545], [2.738, 7.952, 17.409], [10.345, 1.936, 20.803], [6.401, 8.959, 16.673], [9.133, 8.246, 12.135]]}, "run_times": ["melt and quench of 2 cells with the learned potential PET-MAD, 64 runs (163 atoms): 2,052 to 6,384 s each on 4 vCPUs (AMD EPYC, Intel Xeon).", "r²SCAN relaxation, 128 runs (163 atoms): 150 to 1,364 s each on 16 vCPUs (AMD EPYC, Intel Xeon).", "HSE06 single point, 4 runs (163 atoms): 572 to 714 s each on 16 vCPUs (AMD EPYC)."]}